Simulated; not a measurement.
{"formula": "ZrO2", "space_group": "P4_2/nmc", "property": "point defect", "of": {"defect": "interstitial C"}, "method": {"name": "DD-RSH-CAM supercell at one k-point, with the atoms relaxed from where r²SCAN left them after a search in PBEsol, and corrected for its size, with r²SCAN's changes of energy in a larger supercell of 144 atoms", "program": "VASP 6.6.1, with our DFT code for the band gap and the permittivities, and pydefect 0.10.1 for the correction", "known_error": "This sort of defect wasn't checked systematically, but donors' levels deeper than 0.1 eV were 0.4 eV from measured ones on average, and anion vacancies' 0.2 eV; those tests had no larger supercell and no relaxation in the hybrid. This method failed a later check on impurities of many sorts, though it would have passed without the cases in Ge. It missed 6 of 24 measured levels, and we allowed at most a fifth. With each missed one put at a band edge, it was off by 19% of the gap on average, and a guess of mid-gap by 28%. That leaves out 82 more, which it hadn't settled or hadn't been run for. Of the 17 in hosts other than Ge it missed 3, and was off by 14%, against that guess's 25%."}, "notes": ["Charges from +4 to 0 were calculated, in a supercell of 60 atoms whose images lie 9.6 Å apart. There, at one mean-value k-point, away from Γ, VASP relaxed 19 defect structures with PBEsol, and then, with r²SCAN, the best at each charge that the defect held. A relaxation stops, often at its first step in the second functional, once it is predicted to gain under 4 meV more in the first or 8 meV in the second, and that gain is counted. One that runs out of steps may have up to 50 meV left. The size correction (after Kumagai and Oba) uses a static permittivity of 18 to 75 by axis.", "Only its likeliest places were calculated, so a lower one may have been missed. Only the nearest neighbours are listed, so longer bonds may be left out.", "The remaining notes are on the crystal's structure and ground state.", "The gap in r²SCAN is typically 20 to 30% too narrow, by our tests."], "caution": "Some of these results are doubtful; see the notes after them.", "structure": {"origin_choice": 2, "cell": {"a": 3.601, "c": 5.228}, "sites": [["Zr", "2a", 0.75, 0.25, 0.75], ["O", "4d", 0.25, 0.25, 0.0532]], "relaxed_in": "r²SCAN", "starting_structure": "a calculated one from the Materials Project"}, "values": {"host_band_gap_eV": 6.66, "stable_charges": [4, 2, 0], "further_charges_may_be_stable": true, "transition_levels": [{"charges": "+4/+2", "above_valence_band_eV": 4.36, "below_conduction_band_eV": 2.3}, {"charges": "+2/0", "above_valence_band_eV": 4.65, "below_conduction_band_eV": 2.01}]}, "ground_state": {"method": "r²SCAN", "program": "our DFT code", "energy_above_hull_meV_per_atom": 27, "magnetic_order": "none"}, "notes_on_the_results": {"notes": ["VASP then relaxed the perfect cell and five of the defect's structures in DD-RSH-CAM, on the same lattice. The perfect cell's atoms moved by up to 0.02 Å, which gained 0.04 eV, and the defect's structures were given the same moves beforehand. The valence-band top is the perfect cell's highest level, moved by r²SCAN's step from its k-point to the true top. The gap of 6.66 eV is DD-RSH-CAM's by our DFT code on r²SCAN's structure, plus the 0.04 eV by which relaxing widened it at the cell's k-point. DD-RSH-CAM's share of exact exchange falls from 100% at short range to 20% at long range, which is the inverse of the crystal's electronic permittivity, and is half way between at 0.3 Å. Where a band edge is made of d levels whose shell isn't full, DD-RSH-CAM's gap can be far too wide: by 1 to 3 eV in the monoxides from MnO to NiO (Liu et al., 2020, J. Phys.: Condens. Matter 32, 015502). In our tests it is 0.7 eV too wide in TiO₂, whose shell is empty, and in LiCoO₂, whose cobalt has no moment, it is 6.5 eV where HSE06 gives 4.2.", "With r²SCAN, VASP also relaxed the states that are stable or nearly so in a larger supercell, of 144 atoms whose images lie 12.7 Å apart, and corrected them likewise. That changed their energies by +0.06 eV at +4, −0.03 eV at +3, −0.20 eV at +2, −0.11 eV at +1 and −0.07 eV at 0. DD-RSH-CAM wasn't run in that cell, and its energies at those charges are given the same changes. A still larger cell might move a level by up to as much again, either way.", "As the Fermi level rises through the gap, the defect's charge goes from +4 to +2, then 0. (+4/+2) lies 4.36 eV above the valence-band top and 2.30 eV below the conduction-band bottom. It takes more than one electron at once (negative U), and there the charge +3 lies 0.77 eV higher. (+2/0) lies 4.65 eV above the valence-band top and 2.01 eV below the conduction-band bottom. It takes more than one electron at once (negative U), and there the charge +1 lies 0.62 eV higher. No negative state was found to be stable in the gap.", "Counting from the valence-band top, the study from r²SCAN's energies, in HSE06's gap of 5.7 eV, has (+4/+2) at 3.54 eV; (+2/0) at 3.82 eV. That puts (+4/+2) 2.17 eV and (+2/0) 1.89 eV below HSE06's conduction-band bottom.", "At a charge of +2, it has 2 O at 1.28 Å. At a charge of 0, it has 2 O at 1.43 to 1.51 Å. At a charge of +4, it has 4 O at 1.36 to 1.39 Å.", "The defect's own relaxation in DD-RSH-CAM gained 0.07 eV at +4, 0.07 eV at +3, 0.09 eV at +2, 0.04 eV at +1 and 0.06 eV at 0.", "No run was made at a negative charge, since the search stops where PBEsol shows no level of the defect's own for more electrons, so such a state isn't ruled out.", "The functionals r²SCAN, HSE06 and DD-RSH-CAM agree that this defect can turn positive (a donor level), and that it is stable at a charge of +4, +2 and 0. A level counts here however deep it is, and needn't dope the crystal. Further charges may be stable in each. Of the levels that can be compared, (+4/+2) differs most: r²SCAN, HSE06 and DD-RSH-CAM put it 62%, 65% and 65% of the way up their gaps, and differ by 3% of the gap. These results aren't independent: each hybrid starts from r²SCAN's structures and spins and tries no other charge, and r²SCAN takes HSE06's band edges.", "Across a series of dopants between the atoms in this crystal, r²SCAN, HSE06 and DD-RSH-CAM mostly agree on the trend of the levels that all three give as values. Among 11 dopants, 33 pairs of those levels have the same charges and lie at least 5% of the gap apart in some functional, and all three put 28 of these pairs in the same order. That leaves out any level that one of them doesn't settle, on which they may agree less. On whether a dopant can turn positive, negative, both or neither anywhere in the gap, they agree for 10 of the 11 whose stable charges all three give.", "The remaining notes are on the crystal's structure and ground state.", "The crystal lies 27 meV per atom above another structure of this formula, a measured one (COD 2300296) in space group P2_1/c."]}, "run_times": {"this_property": ["Our DFT code, r²SCAN DFPT permittivity and Born charges with their ground state (6 atoms, 150 k-points, further k-points of its own for the field's response): 7 s on 4 vCPUs (AMD EPYC).", "Our DFT code, RPA@r²SCAN dielectric matrix at one q-point with its ground state (6 atoms, 8 k-points, 609 empty bands, 150 eV screening cutoff): 5 s on 4 vCPUs (AMD EPYC).", "Our DFT code, DD-RSH-CAM single point (6 atoms, 72 k-points): 10 s on 16 vCPUs (AMD EPYC).", "Our DFT code, DD-RSH-CAM's screened stand-in single point with band energies (6 atoms, 72 k-points, bands at 4 k-points): 15 s on 16 vCPUs (AMD EPYC).", "Our DFT code, r²SCAN single point (6 atoms, 150 k-points): 6 s on 4 vCPUs (Intel Xeon).", "Our DFT code, HSE06 single point with band energies (6 atoms, 72 k-points, bands at 4 k-points): 11 s on 16 vCPUs (AMD EPYC).", "Our DFT code, r²SCAN single point with band energies (6 atoms, 256 k-points, bands at 4 k-points): 9 s on 4 vCPUs (Intel Xeon).", "Our DFT code, r²SCAN DFPT Γ-point phonons, permittivity and Born charges with their ground state (6 atoms, 150 k-points, further k-points of its own for the field's response): 19 s on 4 vCPUs (AMD EPYC).", "pydefect, finite-size charge corrections, 27 runs: 2 to 3 s each on 4 vCPUs, summing to 64 s.", "Its runs, timed or not, include those on the perfect crystal, and the semilocal search for the defect's structures."]}}